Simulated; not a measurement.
{"formula": "HfCo2P2", "space_group": "I4/mmm", "property": "orbital make-up of the electronic states", "method": {"name": "r²SCAN, with Löwdin's projections of the states", "program": "our DFT code", "known_error": "In our tests on 61 crystals, our DFT code and VASP agreed within 0.05 eV on a centre and 1 point on a share nine times in ten, but another choice of orbitals often changes a share by 10 to 60% of itself, and typically moves a centre by 0.1 eV, or by 0.3 for an early metal's d and 0.7 for a metal's p."}, "notes": ["Our DFT code projects the states on free atoms' orbitals, made orthogonal by Löwdin's method, and our own script averages over energy, so counts and shares are approximate.", "A shell's centre is the mean energy of the middle 80% of its filled states, over all its element's atoms, and its marks are the means around their 10% and 90% points. Its count includes its share of the bonds, so a formally empty shell has one too.", "Energies are from the Fermi level, and states are counted down to −12 eV, or −17 for Hf 5d and P 3p. A shell may have gaps between its marks, so its centre is a mean and needn't be a level. Weight in a distant band can pull a mark far out, and the centre too.", "Densities of states are of both spins, and are converged to about 5%, except beside narrow peaks and in dips. Those at the Fermi level are averaged over about 0.1 eV, so beside a steep edge they take in its tail.", "The rest of the states lies in shells that aren't named, such as most elements' outer s, or in no orbital, as between the atoms. Most metals' empty p shells aren't projected on, so their neighbours' counts and shares take in part of that weight.", "These states are calculated without spin–orbit coupling, which would split Hf 5d.", "The remaining notes are on the crystal's structure and ground state.", "r²SCAN puts the magnetic metals Cr, Fe and Co too low in energy beside many of their compounds, so one that has been made can seem unstable, most of all where that element is among its competing phases.", "r²SCAN can give a metal moments that are too large, or that the real one lacks, and can choose the wrong order."], "values": {"filled_shells": {"Hf 5d": {"electrons_per_atom": 3.2, "centre_eV": -4.01, "lower_mark_eV": -10.4, "upper_mark_eV": -0.9}, "Co 3d": {"electrons_per_atom": 8.0, "centre_eV": -2.86, "lower_mark_eV": -5.5, "upper_mark_eV": -1.2}, "P 3p": {"electrons_per_atom": 3.6, "centre_eV": -6.41, "lower_mark_eV": -9.3, "upper_mark_eV": -3.4}}, "states_at_the_fermi_level_per_eV_per_atom": 0.18, "mean_states_per_eV_per_atom_in_ranges_from_the_fermi_level": {"−1.5 to 0 eV": 0.53, "−0.3 to 0 eV": 0.18, "0 to 0.3 eV": 0.28, "0 to 1.5 eV": 0.5}, "shares_at_the_fermi_level_percent": {"Co 3d": 43, "Hf 5d": 38, "P 3p": 10, "the rest": 9}, "states_at_the_fermi_level_per_eV_per_atom_of_its_element": {"Hf 5d": 0.34, "Co 3d": 0.19, "P 3p": 0.044}}, "structure": {"cell": {"a": 3.679, "c": 9.204}, "sites": [["Hf", "2a", 0, 0, 0], ["Co", "4d", 0, 0.5, 0.25], ["P", "4e", 0, 0, 0.379]], "relaxed_in": "r²SCAN", "starting_structure": "a calculated one from the Alexandria database"}, "ground_state": {"method": "r²SCAN", "program": "our DFT code", "energy_above_hull_meV_per_atom": 61, "magnetic_order": "antiferromagnetic"}, "notes_on_the_results": {"notes": ["Within 1.5 eV of the Fermi level the density of states, per eV and atom and averaged over about 0.1 eV, is highest (1.32) at the lower end of that range. Within 1.5 eV of the Fermi level it is lowest (0.17) at −0.10 eV."]}, "run_times": {"this_property": ["Our DFT code, r²SCAN single point with density of states (10 atoms, 400 k-points, 2,268-point k-mesh for the density of states, spin-polarised): 42 s on 16 vCPUs (Intel Xeon)."]}}